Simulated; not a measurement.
{"formula": "TiFe6Al6", "space_group": "Immm", "property": "magnetic ground state among collinear orders", "method": {"name": "r²SCAN", "program": "dft", "known_error": "On metals of V to Ni other than oxides and halides in our tests, it told rightly whether a magnet has a net moment or is an antiferromagnet in 82 of 96, made strong magnets' net moments 14% too large on average, and gave moments to 13 of 22 that have no magnetic order. Its competing phases and elements may have used any of our builds. Put on one zero, their energies agreed within 0.13 meV per atom in nine of ten, but about one magnetic run in fifty ended in another state."}, "notes": ["The moments are spins alone, and a site's is that within a sphere whose radius is about 0.4 of its atom's shortest bond.", "A label such as Fe1 counts that element's sites, in the structure's order.", "Moments that are too large can reverse the polarisation's sign, as they do in iron.", "In our tests r²SCAN made most magnetic metals' net moments too large, a few by over half. A weak moment can be several times too large, and even a large one may not be real."], "caution": "Some of these results are doubtful; see the notes after them.", "structure": {"cell": {"a": 4.896, "b": 8.423, "c": 8.46}, "sites": [["Ti", "2a", 0, 0, 0], ["Fe", "4h", 0, 0.2584, 0.5], ["Fe", "8k", 0.25, 0.25, 0.25], ["Al", "4g", 0, 0.3275, 0], ["Al", "4i", 0, 0, 0.3402], ["Al", "4j", 0.5, 0, 0.1779]], "relaxed_in": "r²SCAN", "starting_structure": "a calculated one, made by putting other elements into a structure from the Materials Project or the Crystallography Open Database and relaxing it with the learned potential PET-OMat"}, "values": {"magnetic_order": "ferromagnetic", "kind_of_order_is_decided_in_this_method": true, "net_moment_μB_per_formula_unit": 11.91, "magnetisation_T": 0.8, "site_moments_μB": {"Fe1": 2.16, "Fe2": 2.15, "Al1": -0.06, "Al2": -0.07, "Al3": -0.07}, "spin_polarisation_at_fermi_level_percent": -16, "list_of_orders": [{"order": "parallel spins", "energy_meV_per_magnetic_atom": 0}, {"order": "spins opposed in none of the Fe1–Fe2 pairs at 2.44 Å and half of the Fe1–Fe1 pairs at 4.07 Å", "energy_meV_per_magnetic_atom": 15.3}, {"order": "spins opposed in none of the Fe1–Fe2 pairs at 2.44 Å and all of the Fe1–Fe1 pairs at 4.07 Å", "energy_meV_per_magnetic_atom": 32}, {"order": "spins opposed in all of the Fe1–Fe2 pairs at 2.44 Å and all of the Fe1–Fe1 pairs at 4.07 Å (1.2 to 2.7 μB on Fe)", "energy_meV_per_magnetic_atom": 305}]}, "ground_state": {"method": "r²SCAN", "program": "dft", "energy_above_hull_meV_per_atom": 0}, "notes_on_the_results": {"notes": ["By their coarse meshes of k-points, the list's energies can be several meV off.", "The polarisation is averaged over about 0.1 eV, and is negative since it favours the minority spin.", "This is the lowest state found from 18 collinear starts. The list's distances and energies, per Fe, are from rougher runs with fewer k-points, on the structure relaxed from parallel spins. With the two compared states relaxed and with the full k-points, the best other state of short period (spins opposed in none of the Fe1–Fe2 pairs at 2.44 Å and all of Fe1–Fe1 at 4.07 Å) lies 28 meV per Fe higher. An order that turns over less often, as with two layers up and two down, or unevenly, as with one spin in four, lies closer to parallel spins, at +13.7 meV per Fe with the full k-points, but isn't counted as the best other state. The list leaves out further states, from +145 up."]}}